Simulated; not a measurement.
{"material": "β-Al₀.₇₅In₀.₅Ga₀.₇₅O₃/β-In₀.₅Ga₁.₅O₃ on β-Al₀.₇₅In₀.₅Ga₀.₇₅O₃(001)", "family": "junctions of β-Ga₂O₃'s alloys", "design": {"substrate": "beta-Al0.75In0.5Ga0.75O3", "face": "001", "first": "beta-Al0.75In0.5Ga0.75O3", "second": "beta-In0.5Ga1.5O3"}, "junction": "β-Al₀.₇₅In₀.₅Ga₀.₇₅O₃/β-In₀.₅Ga₁.₅O₃ on β-Al₀.₇₅In₀.₅Ga₀.₇₅O₃(001)", "structure": "β-gallia", "substrate": "β-Al₀.₇₅In₀.₅Ga₀.₇₅O₃", "face": "(001)", "method": {"program": "dft", "version": "0.2.0 for most permittivities and relaxations of superlattices", "settings": "PAW at 520 eV. Each layer is relaxed in r²SCAN as a strained bulk crystal. Its band edges are those of a dielectric-dependent hybrid, which is PBE0 with its share of exact exchange set once to the inverse of the layer's electronic permittivity in r²SCAN. r²SCAN adds the shifts from a finer k-mesh and from spin–orbit coupling. The potentials at the atoms of an r²SCAN superlattice line up the two layers, whose middles are held while the interfaces relax, and the barriers are the mean of its two interfaces'."}, "check_against_measurements": {"summary": "The barrier for electrons was compared with 10 measured junctions of β-(Al,Ga)₂O₃ on β-Ga₂O₃ (Bhuiyan et al., 2020, 2021 and 2023; Wakabayashi et al., 2018), each a valence offset from photoemission plus measured gaps, with up to 52% Al, which was rounded to eighths. Its mean error was 0.07 eV in a value and 0.12 eV in a change between two junctions, but nine of the ten come from one laboratory and are uncertain by 0.15 to 0.2 eV, and four are on (100), which isn't offered here since its calculated value depends by up to 0.2 eV on where the alloy's cell is cut. The barrier for holes, on which the type of alignment rests, failed its check, and the face's effect, alloys with In or more Al, other substrates and the gaps are unchecked.", "properties": {"barrier for electrons": {"bar": "met", "least_change_taken_as_resolved": "0.2 eV"}}, "failed": {"barrier for holes": "an error in a change of 0.133 eV, against a bar of 0.06 and 0.125 for predicting no change"}}, "warnings": "An alloy is one small ordered cell, the interfaces are undoped, and the atoms don't vibrate. Whether a layer could be grown, or would relax its strain, separate or take another structure, is untested.", "definitions": "The barrier for electrons is the second layer's conduction edge less the first's, and that for holes is the first's valence edge less the second's. Of the four methods, the last is the result, and the only one that the check against measurements speaks of. The substrate only sets the lattice in the plane. Strain is positive under tension, against a lattice that in an alloy is interpolated linearly between calculated ones.", "barriers_from_the_first_layer_into_the_second_eV": {"r²SCAN": {"electrons": -0.333, "holes": 0.129}, "HSE06": {"electrons": -0.284, "holes": 0.125}, "dielectric-dependent hybrid": {"electrons": -0.361, "holes": -0.023}, "that hybrid with spin–orbit coupling": {"electrons": -0.361, "holes": -0.023}}, "calculated_alignment": "between straddling and staggered, as one barrier is under 0.1 eV", "layers": [{"material": "β-Al₀.₇₅In₀.₅Ga₀.₇₅O₃", "is_an_ordered_model_of_an_alloy": true, "strains_along_the_cell_vectors_in_the_plane_percent": [0.0, 0.0], "principal_strains_in_the_plane_percent": [-0.0, 0.0], "strain_along_the_growth_percent": 0.46, "mean_bonds_A": {"In–O": 2.142, "Al–O": 1.978, "Al–O in tetrahedra": 1.803, "Ga–O in tetrahedra": 1.842}, "electronic_permittivity_r2scan": 3.53, "share_of_exact_exchange": 0.283, "orbitals_of_the_edges_r2scan": {"valence": {"O 2p": 0.97, "Al 3p": 0.011, "Ga 4p": 0.005}, "conduction": {"O 2s": 0.272, "O 2p": 0.106, "In 5s": 0.237, "In 5p": 0.015, "Al 3s": 0.092, "Al 3p": 0.006, "Ga 4s": 0.267, "Ga 4p": 0.005}}, "gap_eV": {"r²SCAN": 2.828, "HSE06": 3.894, "dielectric-dependent hybrid": 4.94, "that hybrid with spin–orbit coupling": 4.942}, "structure_before_relaxing_A": {"symbols": ["O", "O", "O", "O", "O", "O", "O", "O", "O", "O", "O", "O", "In", "Al", "In", "Al", "Al", "Ga", "Ga", "Ga"], "cell": [[12.45, 0.0, 0.0], [0.0, 3.084, 0.0], [-1.307134, 0.0, 5.694914]], "positions": [[1.910465, 0.0, 0.626441], [8.135465, 1.542, 0.626441], [5.839267, 0.0, 1.463593], [12.064267, 1.542, 1.463593], [9.724932, 0.0, 2.488678], [3.499932, 1.542, 2.488678], [1.417933, 0.0, 3.206237], [7.642933, 1.542, 3.206237], [5.303599, 0.0, 4.231321], [-0.921401, 1.542, 4.231321], [9.232401, 0.0, 5.068474], [3.007401, 1.542, 5.068474], [7.80656, 0.0, 1.788203], [1.58156, 1.542, 1.788203], [3.336306, 0.0, 3.906711], [9.561306, 1.542, 3.906711], [11.061537, 0.0, 1.167457], [4.836537, 1.542, 1.167457], [0.081328, 0.0, 4.527457], [6.306328, 1.542, 4.527457]]}, "structure_after_relaxing_A": {"symbols": ["O", "O", "O", "O", "O", "O", "O", "O", "O", "O", "O", "O", "In", "Al", "In", "Al", "Al", "Ga", "Ga", "Ga"], "cell": [[12.45, 0.0, 0.0], [0.0, 3.084, 0.0], [-1.297388, 0.0, 5.721141]], "positions": [[1.708773, -0.0, 0.618078], [8.243348, 1.542, 0.564816], [5.731296, -0.0, 1.460956], [12.016004, 1.542, 1.434242], [9.932262, 0.0, 2.58618], [3.316132, 1.542, 2.294601], [1.245405, -0.0, 3.086074], [7.85273, 1.542, 3.432049], [5.43486, 0.0, 4.239164], [-0.924081, 1.542, 4.265375], [9.452108, 0.0, 5.168558], [2.894796, 1.542, 5.146222], [7.867238, 0.0, 1.896537], [1.406737, 1.542, 1.709791], [3.311372, -0.0, 3.81626], [9.711632, 1.542, 4.042656], [11.134221, -0.0, 1.209223], [4.762191, 1.542, 1.135268], [0.034375, 0.0, 4.528259], [6.394723, 1.542, 4.577097]]}}, {"material": "β-In₀.₅Ga₁.₅O₃", "is_an_ordered_model_of_an_alloy": true, "strains_along_the_cell_vectors_in_the_plane_percent": [-1.33, -1.56], "principal_strains_in_the_plane_percent": [-1.56, -1.33], "strain_along_the_growth_percent": 1.22, "mean_bonds_A": {"In–O": 2.139, "Ga–O": 2.015, "Ga–O in tetrahedra": 1.844}, "electronic_permittivity_r2scan": 3.83, "share_of_exact_exchange": 0.261, "orbitals_of_the_edges_r2scan": {"valence": {"O 2p": 0.977, "In 4d": 0.005, "Ga 4p": 0.009}, "conduction": {"O 2s": 0.3, "O 2p": 0.023, "In 5s": 0.196, "Ga 4s": 0.463, "Ga 4p": 0.013}}, "gap_eV": {"r²SCAN": 2.624, "HSE06": 3.735, "dielectric-dependent hybrid": 4.556, "that hybrid with spin–orbit coupling": 4.558}, "structure_before_relaxing_A": {"symbols": ["O", "O", "O", "O", "O", "O", "O", "O", "O", "O", "O", "O", "In", "Ga", "In", "Ga", "Ga", "Ga", "Ga", "Ga"], "cell": [[12.45, 0.0, 0.0], [0.0, 3.084, 0.0], [-1.325611, 0.0, 5.816839]], "positions": [[1.908433, 0.0, 0.639852], [8.133433, 1.542, 0.639852], [5.834518, 0.0, 1.494928], [12.059518, 1.542, 1.494928], [9.716858, 0.0, 2.541959], [3.491858, 1.542, 2.541959], [1.407531, 0.0, 3.274881], [7.632531, 1.542, 3.274881], [5.289871, 0.0, 4.321912], [-0.935129, 1.542, 4.321912], [9.215956, 0.0, 5.176987], [2.990956, 1.542, 5.176987], [7.800758, 0.0, 1.826488], [1.575758, 1.542, 1.826488], [3.323631, 0.0, 3.990352], [9.548631, 1.542, 3.990352], [11.05775, 0.0, 1.192452], [4.83275, 1.542, 1.192452], [0.066639, 0.0, 4.624387], [6.291639, 1.542, 4.624387]]}, "structure_after_relaxing_A": {"symbols": ["O", "O", "O", "O", "O", "O", "O", "O", "O", "O", "O", "O", "In", "Ga", "In", "Ga", "Ga", "Ga", "Ga", "Ga"], "cell": [[12.45, 0.0, 0.0], [0.0, 3.084, 0.0], [-1.317393, 0.0, 5.836372]], "positions": [[1.806289, 0.0, 0.602565], [8.25211, 1.542, 0.577647], [5.705609, -0.0, 1.467107], [12.023793, 1.542, 1.46234], [9.854312, -0.0, 2.645275], [3.394551, 1.542, 2.403391], [1.278295, 0.0, 3.191097], [7.738056, 1.542, 3.432981], [5.426998, 0.0, 4.369264], [-0.891187, 1.542, 4.374032], [9.326318, -0.0, 5.233807], [2.880497, 1.542, 5.258725], [7.799534, -0.0, 1.909207], [1.46211, 1.542, 1.759197], [3.333073, 0.0, 3.927165], [9.670496, 1.542, 4.077175], [11.061298, -0.0, 1.20521], [4.744203, 1.542, 1.14289], [0.071308, 0.0, 4.631161], [6.388404, 1.542, 4.693482]]}}], "superlattice": {"thicknesses_A": {"β-Al₀.₇₅In₀.₅Ga₀.₇₅O₃": 14.3, "β-In₀.₅Ga₁.₅O₃": 14.6}, "atoms_held": [1, 4, 7, 10, 13, 16, 19, 21, 23, 25, 26, 28, 31, 34, 37, 39, 41, 44, 46, 48, 51, 53, 54, 56, 58, 60, 63, 66, 69, 72, 75, 78, 80, 82, 85, 88, 91, 93, 95, 98], "structure_before_relaxing_A": {"symbols": ["O", "O", "O", "O", "O", "O", "O", "O", "O", "O", "O", "O", "O", "O", "O", "O", "O", "O", "O", "O", "O", "O", "O", "O", "O", "O", "O", "O", "O", "O", "In", "In", "In", "Al", "Al", "Al", "In", "In", "Al", "Al", "Al", "Al", "Al", "Ga", "Ga", "Ga", "Ga", "Ga", "Ga", "Ga", "O", "O", "O", "O", "O", "O", "O", "O", "O", "O", "O", "O", "O", "O", "O", "O", "O", "O", "O", "O", "O", "O", "O", "O", "O", "O", "O", "O", "O", "O", "In", "In", "Ga", "Ga", "In", "In", "In", "Ga", "Ga", "Ga", "Ga", "Ga", "Ga", "Ga", "Ga", "Ga", "Ga", "Ga", "Ga", "Ga"], "cell": [[12.45, 0.0, 0.0], [0.0, 3.084, 0.0], [5.913047, 0.0, 28.893782]], "positions": [[1.708773, 0.0, 0.618078], [12.861385, 0.0, 6.339219], [11.563997, 0.0, 12.06036], [8.243348, 1.542, 0.564816], [6.94596, 1.542, 6.285957], [5.648572, 1.542, 12.007098], [5.731296, 0.0, 1.460956], [4.433908, 0.0, 7.182097], [3.13652, 0.0, 12.903238], [12.016004, 1.542, 1.434242], [10.718616, 1.542, 7.155383], [9.421228, 1.542, 12.876524], [9.932262, 0.0, 2.58618], [8.634874, 0.0, 8.307321], [7.337486, 0.0, 14.028462], [3.316132, 1.542, 2.294601], [2.018744, 1.542, 8.015742], [13.171356, 1.542, 13.736883], [1.245405, 0.0, 3.086074], [12.398017, 0.0, 8.807215], [7.85273, 1.542, 3.432049], [6.555342, 1.542, 9.15319], [5.43486, 0.0, 4.239164], [4.137472, 0.0, 9.960305], [11.525919, 1.542, 4.265375], [10.228531, 1.542, 9.986516], [9.452108, 0.0, 5.168558], [8.15472, 0.0, 10.889699], [2.894796, 1.542, 5.146222], [14.047408, 1.542, 10.867363], [7.867238, 0.0, 1.896537], [6.56985, 0.0, 7.617678], [5.272462, 0.0, 13.338819], [1.406737, 1.542, 1.709791], [12.559349, 1.542, 7.430932], [11.261961, 1.542, 13.152073], [3.311372, 0.0, 3.81626], [2.013984, 0.0, 9.537401], [9.711632, 1.542, 4.042656], [8.414244, 1.542, 9.763797], [11.134221, 0.0, 1.209223], [9.836833, 0.0, 6.930364], [8.539445, 0.0, 12.651505], [4.762191, 1.542, 1.135268], [3.464803, 1.542, 6.856409], [14.617415, 1.542, 12.57755], [12.484375, 0.0, 4.528259], [11.186987, 0.0, 10.2494], [6.394723, 1.542, 4.577097], [5.097335, 1.542, 10.298238], [10.354123, 0.0, 17.823604], [9.03673, 0.0, 23.659976], [4.349944, 1.542, 17.798686], [15.482551, 1.542, 23.635058], [14.253443, 0.0, 18.688146], [12.93605, 0.0, 24.524518], [8.121627, 1.542, 18.683379], [6.804234, 1.542, 24.519751], [5.952146, 0.0, 19.866314], [17.084753, 0.0, 25.702686], [11.942385, 1.542, 19.62443], [10.624992, 1.542, 25.460802], [11.143522, 0.0, 14.575764], [9.826129, 0.0, 20.412136], [8.508736, 0.0, 26.248508], [5.153283, 1.542, 14.817648], [16.28589, 1.542, 20.65402], [14.968497, 1.542, 26.490392], [15.292225, 0.0, 15.753931], [13.974832, 0.0, 21.590303], [12.657439, 0.0, 27.426675], [8.97404, 1.542, 15.758699], [7.656647, 1.542, 21.595071], [6.339254, 1.542, 27.431443], [6.741545, 0.0, 16.618474], [5.424152, 0.0, 22.454846], [16.556759, 0.0, 28.291218], [12.745724, 1.542, 16.643392], [11.428331, 1.542, 22.479764], [10.110938, 1.542, 28.316136], [16.347368, 0.0, 19.130246], [15.029975, 0.0, 24.966618], [10.009944, 1.542, 18.980236], [8.692551, 1.542, 24.816608], [13.1983, 0.0, 15.311832], [11.880907, 0.0, 21.148204], [10.563514, 0.0, 26.984576], [7.085723, 1.542, 15.461842], [5.76833, 1.542, 21.298214], [16.900937, 1.542, 27.134586], [7.159132, 0.0, 18.426249], [5.841739, 0.0, 24.262621], [13.292037, 1.542, 18.363929], [11.974644, 1.542, 24.200301], [9.936535, 0.0, 16.015828], [8.619142, 0.0, 21.8522], [7.301749, 0.0, 27.688572], [3.803631, 1.542, 16.078149], [14.936238, 1.542, 21.914521], [13.618845, 1.542, 27.750893]]}, "structure_after_relaxing_A": {"symbols": ["O", "O", "O", "O", "O", "O", "O", "O", "O", "O", "O", "O", "O", "O", "O", "O", "O", "O", "O", "O", "O", "O", "O", "O", "O", "O", "O", "O", "O", "O", "In", "In", "In", "Al", "Al", "Al", "In", "In", "Al", "Al", "Al", "Al", "Al", "Ga", "Ga", "Ga", "Ga", "Ga", "Ga", "Ga", "O", "O", "O", "O", "O", "O", "O", "O", "O", "O", "O", "O", "O", "O", "O", "O", "O", "O", "O", "O", "O", "O", "O", "O", "O", "O", "O", "O", "O", "O", "In", "In", "Ga", "Ga", "In", "In", "In", "Ga", "Ga", "Ga", "Ga", "Ga", "Ga", "Ga", "Ga", "Ga", "Ga", "Ga", "Ga", "Ga"], "cell": [[12.45, 0.0, 0.0], [0.0, 3.084, 0.0], [5.913047, 0.0, 28.893782]], "positions": [[1.715407, 0.0, 0.611799], [12.861385, 0.0, 6.339219], [11.562224, -0.0, 12.074632], [8.231416, 1.542, 0.546685], [6.94596, 1.542, 6.285957], [5.636506, 1.542, 12.003248], [5.724912, -0.0, 1.456767], [4.433908, 0.0, 7.182097], [3.097596, -0.0, 12.909272], [12.022082, 1.542, 1.433152], [10.718616, 1.542, 7.155383], [9.425208, 1.542, 12.892897], [9.928909, -0.0, 2.590648], [8.634874, 0.0, 8.307321], [7.324198, -0.0, 13.988502], [3.317742, 1.542, 2.29032], [2.018744, 1.542, 8.015742], [13.162754, 1.542, 13.771598], [1.245799, 0.0, 3.083792], [12.398017, 0.0, 8.807215], [7.849595, 1.542, 3.424989], [6.555342, 1.542, 9.15319], [5.43378, -0.0, 4.243378], [4.137472, 0.0, 9.960305], [11.524381, 1.542, 4.264407], [10.228531, 1.542, 9.986516], [9.452108, 0.0, 5.168558], [8.159669, 0.0, 10.887564], [2.894796, 1.542, 5.146222], [14.031672, 1.542, 10.867217], [7.863919, -0.0, 1.88172], [6.56985, 0.0, 7.617678], [5.226906, -0.0, 13.325497], [1.415655, 1.542, 1.702849], [12.559349, 1.542, 7.430932], [11.268864, 1.542, 13.177171], [3.312784, 0.0, 3.812982], [2.013984, 0.0, 9.537401], [9.707088, 1.542, 4.041955], [8.414244, 1.542, 9.763797], [11.138884, 0.0, 1.229514], [9.836833, 0.0, 6.930364], [8.552088, 0.0, 12.640298], [4.758341, 1.542, 1.118659], [3.464803, 1.542, 6.856409], [14.584429, 1.542, 12.584417], [12.484375, 0.0, 4.528259], [11.190834, 0.0, 10.256071], [6.394723, 1.542, 4.577097], [5.095911, 1.542, 10.293541], [10.363821, 0.0, 17.827482], [9.03673, 0.0, 23.659976], [4.345321, 1.542, 17.795281], [15.482551, 1.542, 23.635058], [14.253443, 0.0, 18.688146], [12.943401, 0.0, 24.525356], [8.121627, 1.542, 18.683379], [6.805035, 1.542, 24.505425], [5.952146, 0.0, 19.866314], [17.086769, 0.0, 25.715838], [11.942385, 1.542, 19.62443], [10.620299, 1.542, 25.451348], [11.110116, -0.0, 14.552376], [9.826129, 0.0, 20.412136], [8.50321, -0.0, 26.242949], [5.165576, 1.542, 14.836028], [16.28589, 1.542, 20.65402], [14.983419, 1.542, 26.512482], [15.275478, -0.0, 15.750066], [13.974832, 0.0, 21.590303], [12.641675, -0.0, 27.401357], [8.983537, 1.542, 15.776981], [7.656647, 1.542, 21.595071], [6.344186, 1.542, 27.399996], [6.758716, 0.0, 16.606485], [5.424152, 0.0, 22.454846], [16.620597, 0.0, 28.376166], [12.736621, 1.542, 16.640619], [11.428331, 1.542, 22.479764], [10.103497, 1.542, 28.30134], [16.347368, 0.0, 19.130246], [15.048068, 0.0, 24.974507], [10.009944, 1.542, 18.980236], [8.68587, 1.542, 24.812044], [13.170786, -0.0, 15.304789], [11.880907, 0.0, 21.148204], [10.550049, -0.0, 26.968315], [7.109168, 1.542, 15.449188], [5.76833, 1.542, 21.298214], [16.901715, 1.542, 27.187862], [7.159063, -0.0, 18.421512], [5.841739, 0.0, 24.262621], [13.290069, 1.542, 18.363992], [11.974644, 1.542, 24.200301], [9.94197, 0.0, 16.024542], [8.619142, 0.0, 21.8522], [7.291909, -0.0, 27.683432], [3.793385, 1.542, 16.078825], [14.936238, 1.542, 21.914521], [13.595983, 1.542, 27.72614]]}}, "run_times": ["r²SCAN relaxation of a strained layer in the DFT code, 2 runs (20 atoms): 32 to 37 s each on 16 vCPUs (AMD EPYC).", "r²SCAN bands and permittivity of a strained layer in the DFT code, 2 runs (20 atoms): 80 to 159 s each on 16 vCPUs (AMD EPYC, Intel Xeon).", "r²SCAN, HSE06, dielectric-dependent hybrid and spin–orbit levels of a strained layer in the DFT code, 2 runs (20 atoms): 134 to 173 s each on 16 vCPUs (AMD EPYC, Intel Xeon).", "r²SCAN relaxation of the superlattice (100 atoms): 158 s on 16 vCPUs (AMD EPYC)."]}